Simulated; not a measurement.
{"formula": "ScRh2PdB", "space_group": "P4/mmm", "property": "plasma frequency and Fermi velocity", "method": {"name": "r²SCAN", "program": "The DFT code and BoltzTraP2 26.3.1", "known_error": "In our tests on 28 metals, its plasma frequencies missed the measured ones by 13% in the median and were mostly too high, most of all in the magnets Fe and FeSn, at 1.7 and 2.6 times the measured."}, "notes": ["BoltzTraP2 interpolated the bands from 648 irreducible k-points. The sums over the Fermi surface are at 300 K, without spin–orbit coupling. The plasma frequency is Drude's, unscreened. All electrons are taken to have one mean free path λ, which isn't calculated. Correlations that make electrons heavier are left out."], "values": {"plasma_frequency_eV": 1.52, "rms_fermi_velocity_1e5_m_per_s": 5.59, "resistivity_times_mean_free_path_1e-16_ohm_m2": 120, "lowest_plasma_frequency_eV": 1.02, "highest_plasma_frequency_eV": 1.72, "resistivity_times_mean_free_path_along_best_axis_1e-16_ohm_m2": 93.8, "resistivity_times_mean_free_path_along_worst_axis_1e-16_ohm_m2": 268}, "structure": {"cell": {"a": 4.113, "c": 4.124}, "sites": [["Sc", "1a", 0, 0, 0], ["Rh", "2e", 0, 0.5, 0.5], ["Pd", "1c", 0.5, 0.5, 0], ["B", "1d", 0.5, 0.5, 0.5]], "relaxed_in": "r²SCAN", "starting_structure": "a calculated one from the Alexandria database"}, "ground_state": {"method": "r²SCAN", "program": "dft", "energy_above_hull_meV_per_atom": 7, "magnetic_order": "none"}, "notes_on_the_results": {"notes": ["The plasma frequency is 1.72 eV in the ab plane and 1.02 along c, with a root mean square of 1.52. On their own k-mesh, these sums have 0.040 states per eV and atom at the Fermi level.", "The resistivity times λ is 93.8 × 10⁻¹⁶ Ω m² in the ab plane and 268 along c, with a harmonic mean of 120."]}, "run_times": {"this_property": ["r²SCAN single point with band energies, 4 runs (5 atoms, 600 k-points): from 7 s (bands at 112 k-points) to 14 s (bands at 320 k-points) on 4 vCPUs (AMD EPYC), summing to 44 s.", "r²SCAN single point with band energies (5 atoms, 600 k-points, bands at 648 k-points): 7 s on 16 vCPUs (AMD EPYC).", "BoltzTraP2, band interpolation and Boltzmann transport, 3 runs (5 atoms, 3 bands): from 3 s (112 irreducible k-points) to 6 s (648 irreducible k-points) on 4 vCPUs (AMD EPYC), summing to 12 s.", "Together these used 5.6 vCPU-minutes."]}}